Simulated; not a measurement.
{"formula": "PdSe2O5", "space_group": "C2/c", "property": "point defect", "of": {"defect": "Cl on O's site", "site": ["O", "8f", 0.1296, 0.2299, 0.1266]}, "method": {"name": "HSE06 supercell at one k-point, with the atoms held where r²SCAN+rVV10 left them after a search in PBEsol, and corrected for its size", "program": "VASP 6.6.1, with our DFT code for the band gap and the permittivities, and pydefect 0.10.1 for the correction", "known_error": "Twenty donors' levels were 0.13 eV from measured ones on average, but the eight deeper than 0.1 eV were 0.3 off and the worst 1.2."}, "notes": ["Charges from +1 to −1 were calculated, in a supercell of 80 atoms whose images lie 10.4 Å apart. There, at one mean-value k-point, away from Γ, VASP relaxed 14 defect structures with PBEsol, and then, with r²SCAN+rVV10, the best at each charge that the defect held. A relaxation stops, often at its first step in the second functional, once it is predicted to gain under 4 meV more in the first or 8 meV in the second, and that gain is counted. One that runs out of steps may have up to 50 meV left. The size correction (after Kumagai and Oba) uses a static permittivity of 5.7 to 8.3 by axis. Of three sites it is on the one that is lowest at a charge of +1, by 0.15 and 0.69 eV in PBEsol. Its other charges were started only there, and on another site its levels may differ.", "Only the nearest neighbours are listed, so longer bonds may be left out.", "In such a compound of Pd, HSE06's gap may be too wide as well as too narrow, and the levels' depths err with it.", "The remaining notes are on the crystal's structure and ground state.", "In our tests on compounds of Rh, Ir, Pd, Pt or Au with oxygen or a halogen, the gap in r²SCAN+rVV10 was typically 30 to 50% narrower than HSE06's, which may itself be too wide."], "structure": {"cell": {"a": 12.172, "b": 5.598, "c": 7.065, "beta": 107.59}, "sites": [["Pd", "4a", 0, 0, 0], ["Se", "8f", 0.1397, 0.4115, 0.3208], ["O", "4e", 0, 0.5509, 0.25], ["O", "8f", 0.1296, 0.2299, 0.1266], ["O", "8f", 0.1292, 0.2314, 0.5076]], "relaxed_in": "r²SCAN+rVV10", "starting_structure": "a measured one from the Crystallography Open Database"}, "values": {"host_band_gap_eV": 2.85, "stable_charges": [1, 0, -1], "transition_levels": [{"charges": "+1/0", "above_valence_band_eV": 2.02, "below_conduction_band_eV": 0.83}, {"charges": "0/-1", "above_valence_band_eV": 2.29, "below_conduction_band_eV": 0.57}]}, "ground_state": {"method": "r²SCAN+rVV10", "program": "our DFT code", "energy_above_hull_meV_per_atom": 0, "magnetic_order": "none"}, "notes_on_the_results": {"notes": ["VASP then ran HSE06 on three of the defect's structures and on the perfect cell, with the atoms held. Those are the states that were stable in r²SCAN or might become so, and the hybrid hasn't tested any other charge. The valence-band top is the perfect cell's highest level, moved by r²SCAN's step from its k-point to the true top, and the gap of 2.9 eV is HSE06's by our DFT code.", "As the Fermi level rises through the gap, the defect's charge goes from +1 to 0, then −1. (+1/0) lies 2.02 eV above the valence-band top and 0.83 eV below the conduction-band bottom. (0/−1) lies 2.29 eV above the valence-band top and 0.57 eV below the conduction-band bottom.", "Counting from the valence-band top, the study from r²SCAN+rVV10's energies, in the same gap, has (+1/0) at 1.76 eV; (0/−1) at 2.27 eV.", "At a charge of +1, it has 1 Pd at 2.28 Å, 1 Se at 2.39 Å and 1 O at 2.78 Å, where O had 1 Se at 1.68 Å, 1 Pd at 2.02 Å and 1 O at 2.72 Å, and lies 0.3 Å off the site. At a charge of 0, with one unpaired electron and 71% of the atoms' spin on one Pd and one Se, it has 1 Pd at 2.26 Å and 1 Se at 2.38 Å, where O had 1 Se at 1.68 Å and 1 Pd at 2.02 Å. At a charge of −1, it has 1 Pd at 2.26 Å, 1 Se at 2.67 Å and 2 O at 2.73 Å, where O had 1 Se at 1.68 Å, 1 Pd at 2.02 Å and 2 O at 2.72 to 2.92 Å (of which 1 Se is now 2.88 Å away), and lies 1.2 Å off the site."]}, "run_times": {"this_property": ["Our DFT code, r²SCAN single point, 2 runs (16 atoms): 14 s (48 k-points) and 14 s (200 k-points) on 4 vCPUs.", "Our DFT code, r²SCAN single point with band energies (16 atoms, 48 k-points, bands at 88 k-points): 10 s on 16 vCPUs (AMD EPYC).", "Our DFT code, r²SCAN single point with band energies, 2 runs (16 atoms): 13 s (48 k-points, bands at 26 k-points) and 14 s (108 k-points, bands at 4 k-points) on 4 vCPUs.", "Our DFT code, HSE06 single point with band energies (16 atoms, 75 k-points, bands at 2 k-points): 1.8 min on 16 vCPUs (AMD EPYC).", "Our DFT code, r²SCAN DFPT Γ-point phonons, permittivity and Born charges with their ground state (16 atoms, 120 k-points, further k-points of its own for the field's response): 1.9 min on 16 vCPUs (AMD EPYC).", "pydefect, finite-size charge corrections, 15 runs: 2 to 3 s each on 4 vCPUs (AMD EPYC), summing to 38 s.", "Its runs, timed or not, include those on the perfect crystal, and the semilocal search for the defect's structures."]}}